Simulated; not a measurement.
{"formula": "Hf2CoIrBi2", "space_group": "Pm", "property": "electric field gradients and quadrupole couplings", "method": {"name": "r²SCAN", "program": "dft", "known_error": "These runs use's own PAW data, which differ from the ground state's."}, "notes": ["Spin–orbit coupling is left out, which can move the gradients at and beside Hf, Ir and Bi. In our tests it moved some heavy elements' by next to nothing, and Bi's in Bi₂Se₃ by over half.", "The remaining notes are on the crystal's structure and ground state.", "r²SCAN puts the magnetic metals Cr, Fe and Co too low in energy beside many of their compounds, so one that has been made can seem unstable, most of all where that element is among its competing phases.", "Without spin–orbit coupling, the gap in r²SCAN of a compound of Pb, Bi or Po can be far wider than the real one, as it is in PbTe and Bi₂Te₃."], "caution": "Some of these results are doubtful; see the notes after them.", "values": {"sites": {"Hf1": {"Vzz_1e21_V_per_m2": 6.78, "asymmetry": 0.72, "isotope": "177Hf", "quadrupole_coupling_size_MHz": 553, "highest_NQR_line_MHz": 112}, "Hf2": {"Vzz_1e21_V_per_m2": 5.93, "asymmetry": 0.12, "isotope": "177Hf", "quadrupole_coupling_size_MHz": 483, "highest_NQR_line_MHz": 103}, "Hf3": {"Vzz_1e21_V_per_m2": -4.2, "asymmetry": 0.45, "isotope": "177Hf", "quadrupole_coupling_size_MHz": 342, "highest_NQR_line_MHz": 71.8}, "Hf4": {"Vzz_1e21_V_per_m2": -5.57, "asymmetry": 0.84, "isotope": "177Hf", "quadrupole_coupling_size_MHz": 454, "highest_NQR_line_MHz": 89.9}, "Hf5": {"Vzz_1e21_V_per_m2": -5.49, "asymmetry": 0.43, "isotope": "177Hf", "quadrupole_coupling_size_MHz": 448, "highest_NQR_line_MHz": 94.0}, "Hf6": {"Vzz_1e21_V_per_m2": -6.49, "asymmetry": 0.87, "isotope": "177Hf", "quadrupole_coupling_size_MHz": 529, "highest_NQR_line_MHz": 104}, "Hf7": {"Vzz_1e21_V_per_m2": -0.98, "asymmetry": 0.03, "isotope": "177Hf", "quadrupole_coupling_size_MHz": 79.6, "highest_NQR_line_MHz": 17.1}, "Hf8": {"Vzz_1e21_V_per_m2": -3.91, "asymmetry": 0.37, "isotope": "177Hf", "quadrupole_coupling_size_MHz": 319, "highest_NQR_line_MHz": 67.3}, "Co1": {"Vzz_1e21_V_per_m2": -0.38, "asymmetry": 0.94, "isotope": "59Co", "quadrupole_coupling_size_MHz": 3.88, "highest_NQR_line_MHz": 0.751}, "Co2": {"Vzz_1e21_V_per_m2": -0.4, "asymmetry": 0.22, "isotope": "59Co", "quadrupole_coupling_size_MHz": 4.04, "highest_NQR_line_MHz": 0.862}, "Co3": {"Vzz_1e21_V_per_m2": -1.4, "asymmetry": 0.11, "isotope": "59Co", "quadrupole_coupling_size_MHz": 14.2, "highest_NQR_line_MHz": 3.04}, "Co4": {"Vzz_1e21_V_per_m2": -1.13, "asymmetry": 0.03, "isotope": "59Co", "quadrupole_coupling_size_MHz": 11.5, "highest_NQR_line_MHz": 2.45}, "Ir1": {"Vzz_1e21_V_per_m2": 2.97, "asymmetry": 0.12, "isotope": "191Ir", "quadrupole_coupling_size_MHz": 58.6, "highest_NQR_line_MHz": 29.4}, "Ir2": {"Vzz_1e21_V_per_m2": 3.71, "asymmetry": 0.0, "isotope": "191Ir", "quadrupole_coupling_size_MHz": 73.3, "highest_NQR_line_MHz": 36.6}, "Ir3": {"Vzz_1e21_V_per_m2": 0.54, "asymmetry": 0.38, "isotope": "191Ir", "quadrupole_coupling_size_MHz": 10.6, "highest_NQR_line_MHz": 5.44}, "Ir4": {"Vzz_1e21_V_per_m2": -1.16, "asymmetry": 0.35, "isotope": "191Ir", "quadrupole_coupling_size_MHz": 22.8, "highest_NQR_line_MHz": 11.6}, "Bi1": {"Vzz_1e21_V_per_m2": -4.9, "asymmetry": 0.1, "Vzz_axis": "towards a neighbouring Co", "isotope": "209Bi", "quadrupole_coupling_size_MHz": 50.0, "highest_NQR_line_MHz": 8.33}, "Bi2": {"Vzz_1e21_V_per_m2": -8.25, "asymmetry": 0.86, "Vzz_axis": "at 25° to its shortest bond (to Co)", "isotope": "209Bi", "quadrupole_coupling_size_MHz": 84.2, "highest_NQR_line_MHz": 13.2}, "Bi3": {"Vzz_1e21_V_per_m2": -8.24, "asymmetry": 0.34, "Vzz_axis": "towards a neighbouring Co", "isotope": "209Bi", "quadrupole_coupling_size_MHz": 84.1, "highest_NQR_line_MHz": 13.9}, "Bi4": {"Vzz_1e21_V_per_m2": -7.09, "asymmetry": 0.02, "Vzz_axis": "towards a neighbouring Co", "isotope": "209Bi", "quadrupole_coupling_size_MHz": 72.3, "highest_NQR_line_MHz": 12.1}, "Bi5": {"Vzz_1e21_V_per_m2": -9.52, "asymmetry": 0.92, "Vzz_axis": "along b", "isotope": "209Bi", "quadrupole_coupling_size_MHz": 97.2, "highest_NQR_line_MHz": 15.0}, "Bi6": {"Vzz_1e21_V_per_m2": -4.15, "asymmetry": 0.3, "Vzz_axis": "towards a neighbouring Co", "isotope": "209Bi", "quadrupole_coupling_size_MHz": 42.3, "highest_NQR_line_MHz": 7.0}, "Bi7": {"Vzz_1e21_V_per_m2": 3.74, "asymmetry": 0.49, "Vzz_axis": "towards a neighbouring Ir", "isotope": "209Bi", "quadrupole_coupling_size_MHz": 38.2, "highest_NQR_line_MHz": 6.24}, "Bi8": {"Vzz_1e21_V_per_m2": -8.2, "asymmetry": 0.8, "Vzz_axis": "along b", "isotope": "209Bi", "quadrupole_coupling_size_MHz": 83.6, "highest_NQR_line_MHz": 13.2}}}, "structure": {"cell": {"a": 7.716, "b": 4.445, "c": 14.752, "beta": 99.87}, "sites": [["Hf", "1a", 0, 0, 0], ["Hf", "1a", 0.2455, 0, 0.7489], ["Hf", "1a", 0.4942, 0, 0.4927], ["Hf", "1a", 0.752, 0, 0.2505], ["Hf", "1b", 0.2485, 0.5, 0.2512], ["Hf", "1b", 0.4964, 0.5, 0.0004], ["Hf", "1b", 0.7483, 0.5, 0.7484], ["Hf", "1b", 0.9981, 0.5, 0.4925], ["Co", "1a", 0.0628, 0, 0.1884], ["Co", "1a", 0.3088, 0, 0.9377], ["Co", "1a", 0.8112, 0, 0.4326], ["Co", "1b", 0.3088, 0.5, 0.4322], ["Ir", "1a", 0.5583, 0, 0.6836], ["Ir", "1b", 0.0594, 0.5, 0.684], ["Ir", "1b", 0.5617, 0.5, 0.1876], ["Ir", "1b", 0.8113, 0.5, 0.9377], ["Bi", "1a", 0.1233, 0, 0.372], ["Bi", "1a", 0.3614, 0, 0.1215], ["Bi", "1a", 0.6107, 0, 0.8754], ["Bi", "1a", 0.869, 0, 0.6139], ["Bi", "1b", 0.1344, 0.5, 0.8771], ["Bi", "1b", 0.3693, 0.5, 0.6142], ["Bi", "1b", 0.6257, 0.5, 0.3785], ["Bi", "1b", 0.887, 0.5, 0.1294]], "relaxed_in": "r²SCAN", "starting_structure": "a calculated one from the Open Quantum Materials Database"}, "ground_state": {"method": "r²SCAN", "program": "dft", "energy_above_hull_meV_per_atom": 13, "magnetic_order": "none"}, "notes_on_the_results": {"notes": ["The gradients are for atoms at rest. Vzz is the tensor's principal value of largest size. A coupling is the size of eQVzz/h, for the isotope's tabulated quadrupole moment Q (Stone, IAEA, INDC(NDS)-0833, 2021, and for Bi arXiv:2503.19488). A site's number counts its element's sites in the structure's order.", "By Löwdin's projections in the DFT code, Bi2's p orbital along the axis of Vzz holds 1.22 electrons, and the two across it 1.20 each on average; Bi3's p orbital along the axis of Vzz holds 1.21 electrons, and the two across it 1.19 each on average; Bi5's p orbital along the axis of Vzz holds 1.23 electrons, and the two across it 1.20 each on average. These counts move charge from anions to cations, so they compare only between sites with like neighbours, and to about 0.03 electron. In our tests an imbalance of under 0.2 electron followed the gradient poorly.", "The gradient at Ir1, Ir2, Ir3 and Ir4 is less sure than the known error says.", "Where the asymmetry is near 1, Vzz's sign and axis say little.", "The remaining notes are on the crystal's structure and ground state.", "The ground state's band edges weren't searched for again with spin–orbit coupling, so its gap with that may be too wide."]}, "run_times": {"this_property": ["r²SCAN single point with electric field gradients (24 atoms, 84 k-points): 3.5 min on 4 vCPUs (Intel Xeon).", "r²SCAN single point (24 atoms, 84 k-points): 2.0 min on 16 vCPUs (Intel Xeon).", "Together these used 46 vCPU-minutes."]}}